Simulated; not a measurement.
{"series": "a molecule that passivates one dangling bond and frees an H atom (at H182, a dangling bond on C, backed by three Si (a C adatom over a second-layer C)) in a stack of SiO₂ on the polar faces of 4H-SiC, by the molecule", "what_changes": "the molecule", "about": "These values are gathered from the members' own records, and the series may have further members that aren't given here. A pair of members is compared in the methods that have both. The methods disagree on it if two put it in opposite orders, each by more than any stated margin, and it's otherwise too close to tell if one is within that margin. Signs are counted likewise. A percentage is null where the mean size is within the margin. Agreement between methods doesn't show that they're right.", "quantities": [{"quantity": "the barrier from the start, in eV", "methods_and_checks": ["Plane-wave PAW DFT, with waves that fade out about a cutoff of 510 eV and end at 561, the one k-point (¼, ¼, ¼) and 0.01 eV of Gaussian smearing. A learned potential proposed each route, and r²SCAN and HSE06 each relaxed its ends and its elastic band, unless a member's note says otherwise. The other hybrids are single points on HSE06's path, and the other functionals on r²SCAN's. Each member has its own lowest route, so the partner atoms can differ, as well as what the series changes. A route has a start and an end. Each is this route's own local minimum, with the reactants or the products side by side, and their lowest form can lie well under it. A site alone was relaxed once from the clean stack's structure, with no search for lower forms. Against 10 measured activation energies of H₂'s reaction with dangling bonds and of the H's loss, with zero-point terms, HSE06 was 0.35 eV off on average (16% of their size). That missed our marks, but beat predicting no change between like cases. The others' mean misses were: HISS 0.36 eV (17%), r²SCAN 0.39 eV (18%). At the Si and Ge of a channel, its barriers counted from H₂ in the gas were on average 0.33 eV too low (21%), and its energies to free an H atom 0.48 eV too high (18%). Some of the measured barriers count from H₂ dissolved in the oxide, which could move that first error by 0.1 eV (6%) either way. Those are all in Si, SiGe, SiC or SiO₂, and no other material's, passivant's or step's energy was checked."], "members": [{"member": "HF", "note": "In HSE06 and r²SCAN the H that is given off ends bonded to Si178, and not as a free atom. In HSE06 and r²SCAN the program warned that an end may lie above its minimum, which would make the barrier from it too low. In HSE06 the path from the end has to climb at least 2.69 eV out of a well past the top, which is more than its barrier. So no rate is given that way. In HSE06 the path passes a well of at least 2.69 eV, so it is more than one step, and only one of its tops was climbed. In HSE06 the path dips at least 2.68 eV under its start on that side of the top, so the barrier from that dip is higher. In r²SCAN the path from the end has to climb at least 2.97 eV out of a well past the top, which is more than its barrier. So no rate is given that way. In r²SCAN the path passes a well of at least 2.97 eV, so it is more than one step, and only one of its tops was climbed. In r²SCAN the path dips at least 2.97 eV under its start on that side of the top, so the barrier from that dip is higher."}, {"member": "H₂", "note": "In HSE06 and r²SCAN the H that is given off ends bonded to Si178, and not as a free atom.", "HSE06": 0.54, "HISS": 0.64, "LC-ωPBE": 0.68, "r²SCAN": 0.56, "r²SCAN+rVV10": 0.56, "RPBE": 0.52}]}, {"quantity": "the reverse barrier, in eV", "methods_and_checks": ["Plane-wave PAW DFT, with waves that fade out about a cutoff of 510 eV and end at 561, the one k-point (¼, ¼, ¼) and 0.01 eV of Gaussian smearing. A learned potential proposed each route, and r²SCAN and HSE06 each relaxed its ends and its elastic band, unless a member's note says otherwise. The other hybrids are single points on HSE06's path, and the other functionals on r²SCAN's. Each member has its own lowest route, so the partner atoms can differ, as well as what the series changes. A route has a start and an end. Each is this route's own local minimum, with the reactants or the products side by side, and their lowest form can lie well under it. A site alone was relaxed once from the clean stack's structure, with no search for lower forms. Against 10 measured activation energies of H₂'s reaction with dangling bonds and of the H's loss, with zero-point terms, HSE06 was 0.35 eV off on average (16% of their size). That missed our marks, but beat predicting no change between like cases. The others' mean misses were: HISS 0.36 eV (17%), r²SCAN 0.39 eV (18%). At the Si and Ge of a channel, its barriers counted from H₂ in the gas were on average 0.33 eV too low (21%), and its energies to free an H atom 0.48 eV too high (18%). Some of the measured barriers count from H₂ dissolved in the oxide, which could move that first error by 0.1 eV (6%) either way. Those are all in Si, SiGe, SiC or SiO₂, and no other material's, passivant's or step's energy was checked."], "members": [{"member": "HF", "note": "In HSE06 and r²SCAN the H that is given off ends bonded to Si178, and not as a free atom. In HSE06 and r²SCAN the program warned that an end may lie above its minimum, which would make the barrier from it too low. In HSE06 the path from the end has to climb at least 2.69 eV out of a well past the top, which is more than its barrier. So no rate is given that way. In HSE06 the path passes a well of at least 2.69 eV, so it is more than one step, and only one of its tops was climbed. In HSE06 the path dips at least 2.68 eV under its start on that side of the top, so the barrier from that dip is higher. In r²SCAN the path from the end has to climb at least 2.97 eV out of a well past the top, which is more than its barrier. So no rate is given that way. In r²SCAN the path passes a well of at least 2.97 eV, so it is more than one step, and only one of its tops was climbed. In r²SCAN the path dips at least 2.97 eV under its start on that side of the top, so the barrier from that dip is higher.", "HSE06": 1.99, "HISS": 2.32, "LC-ωPBE": 2.38, "r²SCAN": 1.93, "r²SCAN+rVV10": 1.91}, {"member": "H₂", "note": "In HSE06 and r²SCAN the H that is given off ends bonded to Si178, and not as a free atom.", "HSE06": 2.71, "HISS": 3.03, "LC-ωPBE": 3.09, "r²SCAN": 2.71, "r²SCAN+rVV10": 2.69, "RPBE": 2.37}]}, {"quantity": "the reaction energy, in eV", "methods_and_checks": ["Plane-wave PAW DFT, with waves that fade out about a cutoff of 510 eV and end at 561, the one k-point (¼, ¼, ¼) and 0.01 eV of Gaussian smearing. A learned potential proposed each route, and r²SCAN and HSE06 each relaxed its ends and its elastic band, unless a member's note says otherwise. The other hybrids are single points on HSE06's path, and the other functionals on r²SCAN's. Each member has its own lowest route, so the partner atoms can differ, as well as what the series changes. A route has a start and an end. Each is this route's own local minimum, with the reactants or the products side by side, and their lowest form can lie well under it. A site alone was relaxed once from the clean stack's structure, with no search for lower forms. Against 10 measured activation energies of H₂'s reaction with dangling bonds and of the H's loss, with zero-point terms, HSE06 was 0.35 eV off on average (16% of their size). That missed our marks, but beat predicting no change between like cases. The others' mean misses were: HISS 0.36 eV (17%), r²SCAN 0.39 eV (18%). At the Si and Ge of a channel, its barriers counted from H₂ in the gas were on average 0.33 eV too low (21%), and its energies to free an H atom 0.48 eV too high (18%). Some of the measured barriers count from H₂ dissolved in the oxide, which could move that first error by 0.1 eV (6%) either way. Those are all in Si, SiGe, SiC or SiO₂, and no other material's, passivant's or step's energy was checked."], "members": [{"member": "HF", "note": "In HSE06 and r²SCAN the H that is given off ends bonded to Si178, and not as a free atom. In HSE06 and r²SCAN the program warned that an end may lie above its minimum, which would make the barrier from it too low. In HSE06 the path from the end has to climb at least 2.69 eV out of a well past the top, which is more than its barrier. So no rate is given that way. In HSE06 the path passes a well of at least 2.69 eV, so it is more than one step, and only one of its tops was climbed. In HSE06 the path dips at least 2.68 eV under its start on that side of the top, so the barrier from that dip is higher. In r²SCAN the path from the end has to climb at least 2.97 eV out of a well past the top, which is more than its barrier. So no rate is given that way. In r²SCAN the path passes a well of at least 2.97 eV, so it is more than one step, and only one of its tops was climbed. In r²SCAN the path dips at least 2.97 eV under its start on that side of the top, so the barrier from that dip is higher.", "HSE06": -0.41, "HISS": -0.58, "LC-ωPBE": -0.63, "r²SCAN": -0.38, "r²SCAN+rVV10": -0.37, "RPBE": -0.11}, {"member": "H₂", "note": "In HSE06 and r²SCAN the H that is given off ends bonded to Si178, and not as a free atom.", "HSE06": -2.18, "HISS": -2.39, "LC-ωPBE": -2.41, "r²SCAN": -2.15, "r²SCAN+rVV10": -2.13, "RPBE": -1.85}], "agreement": {"margin": 0.05, "all methods": {"on_each_member's_sign": {"agree": 2, "disagree": 0}, "on_each_pair's_order": {"agree": 1, "disagree": 0}}, "HISS against HSE06": {"on_each_member's_sign": {"agree": 2, "disagree": 0}, "on_each_pair's_order": {"agree": 1, "disagree": 0}, "mean_difference": -0.19, "mean_absolute_difference_as_percent_of_the_mean_size": 14.7, "mean_absolute_difference_in_changes_between_members_as_percent_of_their_mean_size": 2.3}, "LC-ωPBE against HSE06": {"on_each_member's_sign": {"agree": 2, "disagree": 0}, "on_each_pair's_order": {"agree": 1, "disagree": 0}, "mean_difference": -0.225, "mean_absolute_difference_as_percent_of_the_mean_size": 17.4, "mean_absolute_difference_in_changes_between_members_as_percent_of_their_mean_size": 0.6}, "r²SCAN against HSE06": {"on_each_member's_sign": {"agree": 2, "disagree": 0}, "on_each_pair's_order": {"agree": 1, "disagree": 0}, "mean_difference": 0.03, "mean_absolute_difference_as_percent_of_the_mean_size": 2.3, "mean_absolute_difference_in_changes_between_members_as_percent_of_their_mean_size": 0.0}, "r²SCAN+rVV10 against HSE06": {"on_each_member's_sign": {"agree": 2, "disagree": 0}, "on_each_pair's_order": {"agree": 1, "disagree": 0}, "mean_difference": 0.045, "mean_absolute_difference_as_percent_of_the_mean_size": 3.5, "mean_absolute_difference_in_changes_between_members_as_percent_of_their_mean_size": 0.6}, "RPBE against HSE06": {"on_each_member's_sign": {"agree": 2, "disagree": 0}, "on_each_pair's_order": {"agree": 1, "disagree": 0}, "mean_difference": 0.315, "mean_absolute_difference_as_percent_of_the_mean_size": 24.3, "mean_absolute_difference_in_changes_between_members_as_percent_of_their_mean_size": 1.7}}}, {"quantity": "the top's height over the separated reactants, with the site neutral, any molecule in the gas and any carrier at the band edge of 4H-SiC, in eV", "methods_and_checks": ["Plane-wave PAW DFT, with waves that fade out about a cutoff of 510 eV and end at 561, the one k-point (¼, ¼, ¼) and 0.01 eV of Gaussian smearing. A learned potential proposed each route, and r²SCAN and HSE06 each relaxed its ends and its elastic band, unless a member's note says otherwise. The other hybrids are single points on HSE06's path, and the other functionals on r²SCAN's. Each member has its own lowest route, so the partner atoms can differ, as well as what the series changes. A route has a start and an end. Each is this route's own local minimum, with the reactants or the products side by side, and their lowest form can lie well under it. A site alone was relaxed once from the clean stack's structure, with no search for lower forms. Against 10 measured activation energies of H₂'s reaction with dangling bonds and of the H's loss, with zero-point terms, HSE06 was 0.35 eV off on average (16% of their size). That missed our marks, but beat predicting no change between like cases. The others' mean misses were: HISS 0.36 eV (17%), r²SCAN 0.39 eV (18%). At the Si and Ge of a channel, its barriers counted from H₂ in the gas were on average 0.33 eV too low (21%), and its energies to free an H atom 0.48 eV too high (18%). Some of the measured barriers count from H₂ dissolved in the oxide, which could move that first error by 0.1 eV (6%) either way. Those are all in Si, SiGe, SiC or SiO₂, and no other material's, passivant's or step's energy was checked."], "members": [{"member": "HF", "note": "In HSE06 and r²SCAN the H that is given off ends bonded to Si178, and not as a free atom. In HSE06 and r²SCAN the program warned that an end may lie above its minimum, which would make the barrier from it too low. In HSE06 the path from the end has to climb at least 2.69 eV out of a well past the top, which is more than its barrier. So no rate is given that way. In HSE06 the path passes a well of at least 2.69 eV, so it is more than one step, and only one of its tops was climbed. In HSE06 the path dips at least 2.68 eV under its start on that side of the top, so the barrier from that dip is higher. In r²SCAN the path from the end has to climb at least 2.97 eV out of a well past the top, which is more than its barrier. So no rate is given that way. In r²SCAN the path passes a well of at least 2.97 eV, so it is more than one step, and only one of its tops was climbed. In r²SCAN the path dips at least 2.97 eV under its start on that side of the top, so the barrier from that dip is higher."}, {"member": "H₂", "note": "In HSE06 and r²SCAN the H that is given off ends bonded to Si178, and not as a free atom.", "HSE06": 0.65, "HISS": 0.71, "LC-ωPBE": 0.78, "r²SCAN": 0.61, "r²SCAN+rVV10": 0.51, "RPBE": 0.84}]}, {"quantity": "the reaction energy between the separated reactants and products, in eV", "methods_and_checks": ["Plane-wave PAW DFT, with waves that fade out about a cutoff of 510 eV and end at 561, the one k-point (¼, ¼, ¼) and 0.01 eV of Gaussian smearing. A learned potential proposed each route, and r²SCAN and HSE06 each relaxed its ends and its elastic band, unless a member's note says otherwise. The other hybrids are single points on HSE06's path, and the other functionals on r²SCAN's. Each member has its own lowest route, so the partner atoms can differ, as well as what the series changes. A route has a start and an end. Each is this route's own local minimum, with the reactants or the products side by side, and their lowest form can lie well under it. A site alone was relaxed once from the clean stack's structure, with no search for lower forms. Against 10 measured activation energies of H₂'s reaction with dangling bonds and of the H's loss, with zero-point terms, HSE06 was 0.35 eV off on average (16% of their size). That missed our marks, but beat predicting no change between like cases. The others' mean misses were: HISS 0.36 eV (17%), r²SCAN 0.39 eV (18%). At the Si and Ge of a channel, its barriers counted from H₂ in the gas were on average 0.33 eV too low (21%), and its energies to free an H atom 0.48 eV too high (18%). Some of the measured barriers count from H₂ dissolved in the oxide, which could move that first error by 0.1 eV (6%) either way. Those are all in Si, SiGe, SiC or SiO₂, and no other material's, passivant's or step's energy was checked."], "members": [{"member": "HF", "note": "In HSE06 and r²SCAN the H that is given off ends bonded to Si178, and not as a free atom. In HSE06 and r²SCAN the program warned that an end may lie above its minimum, which would make the barrier from it too low. In HSE06 the path from the end has to climb at least 2.69 eV out of a well past the top, which is more than its barrier. So no rate is given that way. In HSE06 the path passes a well of at least 2.69 eV, so it is more than one step, and only one of its tops was climbed. In HSE06 the path dips at least 2.68 eV under its start on that side of the top, so the barrier from that dip is higher. In r²SCAN the path from the end has to climb at least 2.97 eV out of a well past the top, which is more than its barrier. So no rate is given that way. In r²SCAN the path passes a well of at least 2.97 eV, so it is more than one step, and only one of its tops was climbed. In r²SCAN the path dips at least 2.97 eV under its start on that side of the top, so the barrier from that dip is higher.", "HSE06": 1.19, "HISS": 1.19, "LC-ωPBE": 1.16, "r²SCAN": 1.24, "r²SCAN+rVV10": 1.14}, {"member": "H₂", "note": "In HSE06 and r²SCAN the H that is given off ends bonded to Si178, and not as a free atom.", "HSE06": -0.12, "HISS": -0.17, "LC-ωPBE": -0.19, "r²SCAN": 0.09, "r²SCAN+rVV10": 0.05, "RPBE": 0.13}]}]}